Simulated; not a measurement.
{"formula": "C10H8AgCuN5O8", "space_group": "P-1", "property": "relaxed structure and formation energy", "method": {"name": "r²SCAN+rVV10", "program": "dft", "known_error": "On molecular and organic crystals with hydrogen in our tests, none with a Hubbard U, it put 14 formation energies 0.1 eV per atom below their measured enthalpies, and made volumes 5% too small, on average. Its competing phases and elements may have used any of our builds. Put on one zero, their energies agreed within 0.13 meV per atom in nine of ten, but about one magnetic run in fifty ended in another state."}, "notes": ["The hull is built from a list of measured and predicted phases of these elements, in the same method. Most of those were relaxed by a learned potential and then loosely by DFT, which in a few left the potential's cell as it was.", "In our tests the cohesive energies of 22 transition metals missed by 0.4 eV per atom on average, and a compound carries its elements' errors in proportion.", "The formation energy leaves out zero-point energy, which matters with so much hydrogen.", "An organic compound can lie far above the hull and still keep, since its bonds change only over high barriers.", "The groups are judged by their atoms' distances, and leave out bonds to metals.", "A label such as Cu1 counts that element's sites, in the structure's order.", "Our list of phases has no other structure of this formula, so none was compared.", "r²SCAN binds monovalent Cu in oxides too weakly against divalent Cu and the metal, by about 0.1 eV for each Cu atom in our test against measurement. So it makes Cu₂O unstable against CuO and Cu, though the real one is stable.", "Without a U, the gap in r²SCAN+rVV10 of a compound with moments on an open d shell can be several times too narrow.", "r²SCAN+rVV10 can choose the wrong magnetic order, or give one to a crystal that really has none."], "caution": "Some of these results are doubtful; see the notes after them.", "values": {"formation_energy_eV_per_atom": -0.35, "energy_above_hull_meV_per_atom": 330, "cohesive_energy_eV_per_atom": 4.89, "band_gap_eV": 1.29, "gap_is_direct": true, "least_direct_gap_eV": 1.29, "density_g_per_cm3": 2.48, "volume_Å3_per_atom": 10.1, "magnetic_order": "ferromagnetic", "kind_of_order_is_decided_in_this_method": false, "net_moment_μB_per_formula_unit": 1.0, "covalent_groups_of_non_metals_per_formula_unit": {"C5H3N2O2": 2, "H2O": 1, "NO3": 1}, "dimensions_of_bonding": 3, "is_polar": false, "nearest_neighbours_Å": {"O–H": 0.98, "C–H": 1.08, "C–O": 1.23, "O–N": 1.25, "C–N": 1.33, "Cu–O": 1.94, "Cu–N": 1.95, "Ag–N": 2.21}, "neighbours": {"Ag": "2 N at 2.21 and 2.23 Å and 3 O (1 at 2.44, 1 at 2.64 and 1 at 2.79 Å)", "Cu1": "2 N at 1.95 Å and 4 O (2 at 1.97 and 2 at 2.35 Å) [CuN₂O₄ octahedron, uneven bonds, angles 83 to 97°]", "Cu2": "4 O (2 at 1.94 and 2 at 2.47 Å) and 2 N at 1.96 Å [CuO₄N₂ octahedron, uneven bonds, angles 84 to 96°]", "C1, C2, C3, C5, C6 and C7": "1 H at 1.08 Å, 1 N at 1.33 to 1.34 Å and 1 C at 1.38 to 1.39 Å (N–C–C 120 to 122°)", "C4 and C9": "1 N at 1.34 Å and 2 C at 1.38 to 1.51 Å", "C8 and C10": "2 O at 1.23 to 1.28 Å (125 to 126° apart) and 1 C at 1.50 to 1.51 Å", "O1": "2 H at 0.98 and 0.99 Å (108° apart), 1 Cu at 2.35 Å and 1 Ag at 2.44 Å (Cu–O–Ag 121°)", "O2 and O3": "1 C at 1.28 Å and 1 Cu at 1.94 to 1.97 Å (C–O–Cu 114°)", "O4 and O7": "1 C at 1.23 to 1.24 Å", "O5": "1 N at 1.26 Å and 1 Cu at 2.47 Å (N–O–Cu 112°)", "O6 and O8": "1 N at 1.25 Å and 1 Ag at 2.64 to 2.79 Å (N–O–Ag 90 to 97°)", "N1 and N4": "2 C at 1.33 to 1.34 Å (119° apart) and 1 Cu at 1.95 to 1.96 Å", "N2 and N3": "2 C at 1.34 Å (118° apart) and 1 Ag at 2.21 to 2.23 Å", "N5": "3 O (2 at 1.25 and 1 at 1.26 Å)", "H1, H2, H3, H4, H6 and H8": "1 C at 1.08 Å", "H5 and H7": "1 O at 0.98 to 0.99 Å, facing 1 O at 1.71 to 1.74 Å (O–H···O 161 to 167°)"}, "shortest_distances_of_other_pairs_Å": {"Cu–C": 2.72, "Ag–C": 3.09}, "lowest_mixture_of_other_formulas": [{"formula": "C3H3O3N3", "space_group": "C2/c", "share_of_atoms": 0.515, "formation_energy_eV_per_atom": -0.711, "structure_is_from": "the Materials Project"}, {"formula": "NH4HCO3", "space_group": "Pccn", "share_of_atoms": 0.227, "formation_energy_eV_per_atom": -0.965, "structure_is_from": "the Materials Project"}, {"formula": "C", "share_of_atoms": 0.129}, {"formula": "CO2", "space_group": "Pa-3", "share_of_atoms": 0.068, "formation_energy_eV_per_atom": -1.384, "structure_is_from": "the Materials Project"}, {"formula": "Ag", "share_of_atoms": 0.03}, {"formula": "Cu", "share_of_atoms": 0.03}], "energy_above_that_mixture_meV_per_atom": 330}, "structure": {"cell": {"a": 6.051, "b": 8.302, "c": 13.549, "alpha": 78.68, "beta": 88.21, "gamma": 88.09}, "sites": [["Ag", "2i", 0.0555, 0.8009, 0.7411], ["Cu", "1a", 0, 0, 0], ["Cu", "1h", 0.5, 0.5, 0.5], ["C", "2i", 0.0014, 0.1305, 0.5769], ["C", "2i", 0.0982, 0.7221, 0.4704], ["C", "2i", 0.1449, 0.5426, 0.1897], ["C", "2i", 0.1535, 0.3139, 0.9434], ["C", "2i", 0.1722, 0.7015, 0.1362], ["C", "2i", 0.1796, 0.4736, 0.8908], ["C", "2i", 0.2934, 0.9177, 0.3122], ["C", "2i", 0.3161, 0.2217, 0.0173], ["C", "2i", 0.3916, 0.7702, 0.3578], ["C", "2i", 0.3895, 0.2946, 0.6755], ["O", "2i", 0.2198, 0.9276, 0.8681], ["O", "2i", 0.2638, 0.0754, 0.0578], ["O", "2i", 0.3135, 0.4239, 0.6179], ["O", "2i", 0.2979, 0.2236, 0.754], ["O", "2i", 0.3461, 0.2983, 0.4113], ["O", "2i", 0.3659, 0.8627, 0.5981], ["O", "2i", 0.4864, 0.29, 0.0333], ["O", "2i", 0.4925, 0.2778, 0.2654], ["N", "2i", 0.0218, 0.7716, 0.0711], ["N", "2i", 0.0296, 0.5446, 0.8241], ["N", "2i", 0.0973, 0.968, 0.3456], ["N", "2i", 0.294, 0.6749, 0.4374], ["N", "2i", 0.4911, 0.2376, 0.3593], ["H", "2i", 0.0217, 0.6449, 0.5353], ["H", "2i", 0.1621, 0.0918, 0.5511], ["H", "2i", 0.2659, 0.4817, 0.2428], ["H", "2i", 0.3143, 0.7728, 0.1449], ["H", "2i", 0.2817, 0.027, 0.8274], ["H", "2i", 0.3214, 0.5434, 0.9025], ["H", "2i", 0.3436, 0.8551, 0.8976], ["H", "2i", 0.3723, 0.9972, 0.2488]], "relaxed_in": "r²SCAN+rVV10", "before_relaxation": {"source": "a measured one from the Crystallography Open Database", "space_group": "P-1", "cell": {"a": 6.167, "b": 8.36, "c": 14.223, "alpha": 77.35, "beta": 86.8, "gamma": 87.7}, "sites": [["Ag", "2i", 0.0835, 0.8129, 0.7477], ["Cu", "1a", 0, 0, 0], ["Cu", "1h", 0.5, 0.5, 0.5], ["C", "2i", 0.0077, 0.1323, 0.579], ["C", "2i", 0.0996, 0.7255, 0.4713], ["C", "2i", 0.1327, 0.5268, 0.18], ["C", "2i", 0.1514, 0.3151, 0.9475], ["C", "2i", 0.1627, 0.6877, 0.1316], ["C", "2i", 0.1806, 0.4763, 0.8986], ["C", "2i", 0.2737, 0.9038, 0.307], ["C", "2i", 0.3046, 0.2171, 0.0203], ["C", "2i", 0.3801, 0.764, 0.356], ["C", "2i", 0.4012, 0.3036, 0.6755], ["O", "2i", 0.2325, 0.9407, 0.8701], ["O", "2i", 0.2513, 0.0715, 0.0574], ["O", "2i", 0.3179, 0.4219, 0.6152], ["O", "2i", 0.3213, 0.2392, 0.7556], ["O", "2i", 0.3371, 0.3108, 0.4055], ["O", "2i", 0.3794, 0.8539, 0.5967], ["O", "2i", 0.4677, 0.2831, 0.0379], ["O", "2i", 0.4923, 0.2692, 0.2727], ["N", "2i", 0.019, 0.7659, 0.0687], ["N", "2i", 0.0378, 0.5549, 0.8345], ["N", "2i", 0.0809, 0.9575, 0.3397], ["N", "2i", 0.292, 0.6761, 0.4393], ["N", "2i", 0.4807, 0.24, 0.3616], ["H", "2i", 0.0348, 0.6651, 0.5278], ["H", "2i", 0.1423, 0.1004, 0.5553], ["H", "2i", 0.234, 0.475, 0.2235], ["H", "2i", 0.2839, 0.7423, 0.1429], ["H", "2i", 0.287, 0.015, 0.838], ["H", "2i", 0.3012, 0.5311, 0.9102], ["H", "2i", 0.327, 0.89, 0.891], ["H", "2i", 0.3373, 0.9627, 0.2496]]}}, "measured": ["Measured at 296 K: a = 6.167 Å, b = 8.360 Å, c = 14.223 Å, α = 77.35°, β = 86.80° and γ = 87.70° (Solid State Sciences 2, 335, 2000; COD 1519104). The relaxed volume is 6.6% smaller. In the measured cell, the relaxed fractional coordinates put every atom but H within 0.24 Å of its measured place, and every H within 0.37 Å. A measured place of H is often rough, above all where it was found with X-rays, which hardly see H and put it too near the atom that it is bonded to."], "notes_on_the_results": {"notes": ["DFT reaches this structure both by itself and after a learned potential has taken the relaxation's first steps. No distortion of lower symmetry was looked for, except any that an order of spins or orbitals brings, so the crystal may be unstable against one.", "Another state ties with parallel spins, which are shown by convention.", "The lowest orders that were compared lie within 1 meV per magnetic atom of each other, so in this method the crystal would order only below about 10 K, if at all, unless other pairs of spins couple more strongly.", "Its volume ends 7% smaller than in the measured structure from which it began.", "Through its 3 O, Ag shares an edge with 1 N, and a corner with 1 Cu. Through its 4 O, Cu1 shares corners with 2 Ag. Through its 4 O, Cu2 shares corners with 2 N. Through its 3 O, N5 shares an edge with 1 Ag, and a corner with 1 Cu. That count leaves out C.", "The formation energy is relative to fcc Ag, fcc Cu, graphite, O₂ molecules, N₂ molecules and H₂ molecules.", "The magnetic order is undecided, since the lowest states are too close to rank with confidence.", "The band gap is direct, at the zone-boundary point k = (0.5, 0.5, 0). Both edges of the gap belong to the minority spin. The conduction bands are as low at the zone-boundary point k = (0.5, 0, 0.5), to within 0.01 eV. Here k is in the reciprocal axes of the conventional cell."]}, "run_times": {"relaxation_and_ground_state": ["The learned potential PET-MAD, first guess at the structure, which DFT may not use (66 atoms): 49 s on 4 vCPUs (AMD EPYC).", "r²SCAN+rVV10 single point, 19 runs: from 9 s (66 atoms, 12 k-points, light settings) to 45 s (132 atoms, 8 k-points, spin-polarised, light settings) on 16 vCPUs (AMD EPYC), summing to 8.6 min.", "r²SCAN+rVV10 relaxation, 7 runs (spin-polarised): from 20 s (66 atoms, 18 k-points, 2 steps) to 2.0 min (132 atoms, 36 k-points, 2 steps) on 16 vCPUs (AMD EPYC), summing to 8.4 min.", "r²SCAN+rVV10 single point with band energies, 2 runs (66 atoms, 72 k-points, spin-polarised): 91 s (bands at 52 k-points) and 1.9 min (bands at 82 k-points) on 16 vCPUs (AMD EPYC).", "Together these used 5.5 vCPU-hours."]}}